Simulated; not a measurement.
{"material": "amorphous HfAl₂O₅", "defect": "Ir in place of Al", "method": "These results are calculated by density functional theory, in the hybrid HSE06 unless a key names another functional. The film is modelled by 6 periodic cells, with no surface, which were chosen from 8 for a low energy and a wide gap. First the learned potential PET-MAD-S 1.6 quenched them from the melt at about 70 K/ps, with springs to keep hot anions from pairing. r²SCAN then aged each by keeping whichever of over 100 local disturbances lowered it, and r²SCAN+rVV10 relaxed it to zero stress. Plain r²SCAN then relaxed its atoms once more. Each site is a random Al atom of a cell. The film only relaxes about the defect, and isn't melted or annealed with it, so an impurity that was there during growth may be bonded otherwise. Our plane-wave PAW DFT code relaxed each charge at fixed volume and spin, first in r²SCAN (500 eV) from distorted starts and from the neighbouring charges' structures, and then in HSE06 (450 eV) from the best of those, at the k-point (¼, ¼, ¼), with Γ too for the band edges. Spin–orbit coupling and zero-point motion are left out. Charged cells have Kumagai and Oba's correction, and vertical levels that of Gake et al., both in our own code, with the film's dielectric constants from perturbation theory in r²SCAN, at Γ in one to three of its cells.", "known_error": "In our tests, mostly on vacancies, H and main-group guests in oxides and nitrides, a site's thermodynamic level in HSE06 moved by 0.05 eV in VASP at the same structures (root mean square), by 0.2 in a cell four times as large, and by 0.2 with 60% more starts, which moved a mean of six sites by 0.1. Most hardly moved, and a few by 1 eV or more. Those starts moved HSE06's vertical levels by 0.4 eV, and formation energies in both HSE06 and r²SCAN by 0.2, apart from two sites in Si₃N₄. Where we compared them, HSE06's gaps of such cells lay from about 1.5 eV under measured ones (SiO₂ and AlN) to about 1 over (Nb₂O₅), so whether a level near an edge is in a real film's gap isn't settled.", "check_against_measurements": "In HSE06, eleven vertical levels in amorphous oxides were 0.9 eV from measured absorption, photoemission and detrapping energies (root mean square), which misses our bar of 0.6, though an absorption also has the attraction that these leave out. The error in a change was 1.2 eV, against 2.1 for predicting none. HSE06's thermodynamic levels in two silicate glasses failed against redox potentials in melts: under 80% of pairs were in order, and changes were worse than predicting none. A melt compensates each charge and these cells don't, and the errors follow the defect's charge, by about 1 eV for each unit.", "definitions": "A level is the Fermi level at which two relaxed charges are equal in energy, whatever barrier lies between them. A vertical level keeps the atoms of its first charge, and has no attraction between electron and hole. Each method's edges are its own highest filled and lowest empty levels of the same cell with nothing added. They can be tail states, and they and the film's own traps can lie on the miscoordinated atoms that a fast quench leaves. U is the level at which a charge gains an electron less that at which it loses one. It is given only at sites where every carrier is on or beside the defect, and the spin on the Ir changes in both steps with no bond between anions made or broken, so its mean needn't be the difference of the mean levels. A carrier counts as spread if under about half of it lies in a sphere of 15 atoms' volume. So small a cell can't hold a shallow, hydrogen-like state. A state with no unpaired electron is spin-restricted. Each method has its own state of each charge, which is the lowest that it found, except that one with a spread carrier has to be 0.7 eV lower to count, and one with a carrier trapped elsewhere 0.5 eV. Charges that weren't tried can be lower, as the film itself can trap further carriers. A bond is any contact within 0.45 Å of the covalent radii's sum that no third atom bridges at over 80°. Formation energies have the Fermi level at the method's own valence edge, and exchange atoms with fcc Ir and fcc Al. They leave out what the glass itself gained, where undoing the defect shows a gain. If the Ir held all the change, its formal valence would be the charge plus 3. An atom's spin or share is that in its Voronoi cell.", "charges_tried": ["+2", "+1", "0", "−1", "−2"], "site": "1 of 6", "place_angstrom": [9.41, 4.62, 0.32], "bonds_of_the_Al_that_was_there_in_r2scan": "O at 1.73, O at 1.76, O at 1.77, O at 1.93, O at 2.06 Å", "the_host_cells_atoms_by_number_of_bonds_in_r2scan": {"Al": {"4": 7, "5": 19, "6": 2}, "Hf": {"5": 1, "6": 4, "7": 8, "8": 1}, "O": {"2": 2, "3": 48, "4": 20}}, "structure_before_relaxing_made_from_the_r2scan_host": {"lattice_angstrom": [[10.701, 0.429, -0.087], [0.432, 10.55, 0.058], [-0.091, 0.06, 11.03]], "positions_angstrom": {"Al1": [8.18, 1.33, 3.96], "Al2": [1.84, 8.14, 5.42], "Al3": [6.03, 7.65, 1.26], "Al4": [7.5, 6.1, 3.25], "Al5": [4.05, 1.26, 1.24], "Al6": [1.04, 1.0, 4.58], "Al7": [5.02, 3.07, 10.17], "Al8": [5.67, 1.06, 7.17], "Al9": [3.54, 5.79, 11.49], "Al10": [4.93, 4.91, 3.36], "Al11": [7.87, 7.43, 9.69], "Al12": [9.04, 1.75, 6.68], "Al13": [6.92, 3.25, 7.72], "Al14": [5.75, 8.58, 8.24], "Al15": [3.57, 0.97, 8.9], "Al16": [7.53, 7.32, 6.59], "Al17": [1.52, 2.68, 6.97], "Al18": [4.56, 9.72, 5.93], "Al19": [3.55, 9.8, 3.42], "Al20": [8.38, 9.15, 2.15], "Al21": [6.75, 5.09, 10.49], "Al22": [5.56, 7.41, 4.66], "Al23": [1.27, 4.99, 5.55], "Al24": [7.17, 3.0, 2.05], "Al25": [10.53, 2.21, 2.16], "Al26": [9.54, 9.46, 4.95], "Al27": [5.02, 1.67, 4.08], "Hf28": [1.59, 10.29, 7.63], "Hf29": [3.28, 8.94, -0.15], "Hf30": [6.68, 10.73, 10.71], "Hf31": [8.6, 4.65, 5.59], "Hf32": [10.26, 10.85, 10.45], "Hf33": [10.01, 4.77, 8.39], "Hf34": [0.98, 8.99, 2.26], "Hf35": [10.34, 6.63, 2.71], "Hf36": [1.98, 3.88, 2.41], "Hf37": [4.54, 4.37, 6.23], "Hf38": [2.85, 7.07, 8.22], "Hf39": [10.35, 7.93, 7.48], "Hf40": [1.39, 2.87, 10.62], "Hf41": [0.49, 6.99, 10.68], "O42": [7.77, 4.12, 0.75], "O43": [2.21, -0.12, 9.38], "O44": [5.91, 6.91, 2.87], "O45": [2.28, 8.47, 3.8], "O46": [3.92, 5.57, 7.66], "O47": [8.78, 2.19, 2.43], "O48": [4.36, 7.45, 0.81], "O49": [1.09, 3.23, 8.57], "O50": [11.25, 6.41, 8.71], "O51": [6.91, 9.18, 9.52], "O52": [6.84, 9.27, 1.28], "O53": [7.34, 1.5, 7.35], "O54": [7.25, 6.62, 4.98], "O55": [9.96, 6.26, 0.68], "O56": [0.4, 1.39, 6.24], "O57": [4.9, 4.82, 10.82], "O58": [1.22, 8.4, 8.51], "O59": [2.63, 2.28, 1.32], "O60": [0.47, 9.01, 6.15], "O61": [5.11, 2.75, 7.21], "O62": [5.61, 2.14, 0.77], "O63": [2.95, 10.68, 4.95], "O64": [8.56, 2.8, 5.08], "O65": [6.7, 4.52, 6.45], "O66": [4.15, 0.7, 2.89], "O67": [4.6, 5.9, 4.83], "O68": [1.1, 2.42, 3.57], "O69": [1.18, 7.02, 1.69], "O70": [2.02, 4.62, 0.33], "O71": [8.42, 10.05, 3.61], "O72": [3.07, 8.68, 6.64], "O73": [6.48, 3.74, 9.33], "O74": [4.26, 8.16, 9.1], "O75": [5.04, 10.22, 7.71], "O76": [9.79, 9.53, 1.17], "O77": [8.03, 0.95, 10.65], "O78": [5.19, 0.65, 5.5], "O79": [3.66, 5.06, 2.17], "O80": [6.91, 6.78, 0.01], "O81": [4.58, 10.53, 11.15], "O82": [8.78, 3.42, 7.53], "O83": [1.17, 5.21, 3.82], "O84": [10.11, 3.74, 10.13], "O85": [3.32, 2.5, 9.88], "O86": [9.06, 6.25, 7.04], "O87": [5.36, 1.34, 9.22], "O88": [10.69, 4.52, 6.23], "O89": [0.11, 0.19, 3.27], "O90": [10.96, 1.52, 0.46], "O91": [6.58, 1.87, 3.36], "O92": [1.4, 6.61, 6.29], "O93": [8.47, 5.59, 9.7], "O94": [8.94, 0.54, 5.42], "O95": [8.76, 8.59, 6.32], "O96": [2.52, 6.86, 10.29], "O97": [2.85, 9.69, 1.76], "O98": [2.57, 1.3, 7.43], "O99": [10.47, 8.35, 3.78], "O100": [6.9, 7.16, 8.23], "O101": [4.43, 3.36, 4.22], "O102": [6.62, 4.52, 2.99], "O103": [9.51, 8.24, 9.44], "O104": [2.5, 3.84, 6.05], "O105": [8.4, 7.4, 2.43], "O106": [5.84, 8.25, 6.37], "O107": [10.1, 0.73, 8.36], "O108": [1.08, 8.97, 11.05], "O109": [10.76, 3.94, 1.51], "O110": [9.09, 5.32, 3.73], "O111": [4.79, 8.92, 4.29], "Ir112": [9.41, 4.62, 0.32]}}, "gap_in_hse06_ev": 5.98, "gap_in_r2scan_ev": 4.72, "levels": [{"charges": "+2/+1", "above_valence_edge_in_hse06_ev": 1.68, "below_conduction_edge_in_hse06_ev": 4.3, "above_valence_edge_in_r2scan_ev": 1.04}, {"charges": "+1/0", "above_valence_edge_in_hse06_ev": 2.31, "below_conduction_edge_in_hse06_ev": 3.67, "above_valence_edge_in_r2scan_ev": 1.52}, {"charges": "0/−1", "above_valence_edge_in_hse06_ev": 3.37, "below_conduction_edge_in_hse06_ev": 2.61, "above_valence_edge_in_r2scan_ev": 2.41}, {"charges": "−1/−2", "above_valence_edge_in_hse06_ev": 3.41, "below_conduction_edge_in_hse06_ev": 2.57, "above_valence_edge_in_r2scan_ev": 2.58}], "vertical_levels": [{"from_charge": "+2", "to_charge": "+1", "above_valence_edge_in_hse06_ev": 2.72, "below_conduction_edge_in_hse06_ev": 3.26}, {"from_charge": "+1", "to_charge": "+2", "above_valence_edge_in_hse06_ev": 0.67, "below_conduction_edge_in_hse06_ev": 5.31}, {"from_charge": "+1", "to_charge": "0", "above_valence_edge_in_hse06_ev": 3.69, "below_conduction_edge_in_hse06_ev": 2.29}, {"from_charge": "0", "to_charge": "+1", "above_valence_edge_in_hse06_ev": 1.14, "below_conduction_edge_in_hse06_ev": 4.84}, {"from_charge": "0", "to_charge": "−1", "above_valence_edge_in_hse06_ev": 6.35, "below_conduction_edge_in_hse06_ev": -0.37, "notes_on_hse06": ["Here it lies within the conduction band."]}, {"from_charge": "−1", "to_charge": "0", "above_valence_edge_in_hse06_ev": 1.6, "below_conduction_edge_in_hse06_ev": 4.38}, {"from_charge": "−1", "to_charge": "−2", "above_valence_edge_in_hse06_ev": 4.55, "below_conduction_edge_in_hse06_ev": 1.43}, {"from_charge": "−2", "to_charge": "−1", "above_valence_edge_in_hse06_ev": 2.36, "below_conduction_edge_in_hse06_ev": 3.62}], "u_by_charge_in_hse06_ev": {"+1": 0.62, "0": 1.07, "−1": 0.04}, "states_in_hse06": [{"charge": "+2", "unpaired_electrons": 2, "carriers": "on or beside the defect", "lowest_of_the_charges_tried_at_fermi_levels": "below 1.68 eV", "formation_energy_in_r2scan_ev": 5.12, "correction_included_in_hse06_ev": 0.93, "bonds_of_the_added_Ir": "O at 1.86, O at 1.88, O at 1.96, O at 1.97, O at 1.98, O at 2.00 Å", "atoms_with_most_spin": [{"atom": "Ir112", "spin": 1.16}, {"atom": "O84", "spin": 0.32, "from_the_added_atom_angstrom": 1.9, "bonds": "Ir at 1.86, Hf at 2.16, Hf at 2.37 Å"}, {"atom": "O55", "spin": 0.22, "from_the_added_atom_angstrom": 1.9, "bonds": "Ir at 1.88, Hf at 2.13, Hf at 2.15 Å"}, {"atom": "O42", "spin": 0.11, "from_the_added_atom_angstrom": 2.0, "bonds": "Al at 1.81, Al at 1.86, Ir at 1.97 Å"}], "other_minima": [{"uncorrected_energy_over_this_in_hse06_ev": 0.29, "unpaired_electrons": 0}], "unpaired_electrons_tried_in_either_method": [0, 2, 4], "starts": {"HSE06": 2, "r²SCAN": 20}, "largest_force_ev_per_angstrom": 0.038, "relaxed_positions_of_atoms_that_moved_over_0.15_angstrom": {"Al1": [8.09, 1.42, 4.09], "Al2": [1.67, 8.16, 5.35], "Al3": [6.16, 7.77, 1.3], "Al8": [5.54, 1.17, 7.15], "Al9": [3.84, 6.05, 11.4], "Al10": [4.84, 4.95, 3.12], "Al11": [7.72, 7.8, 9.86], "Al12": [8.94, 1.53, 7.1], "Al14": [5.64, 8.45, 8.17], "Al15": [3.48, 1.03, 9.21], "Al16": [7.34, 6.84, 6.76], "Al17": [1.96, 2.5, 7.0], "Al18": [4.36, 10.05, 5.87], "Al19": [3.68, 9.68, 3.38], "Al20": [8.38, 9.29, 2.25], "Al23": [1.44, 4.95, 5.57], "Al24": [7.42, 3.19, 2.27], "Al25": [10.6, 2.1, 2.24], "Al26": [9.44, 9.54, 5.13], "Al27": [4.96, 1.71, 3.84], "Hf30": [6.63, 10.88, 10.66], "Hf33": [10.23, 4.72, 8.31], "Hf35": [10.35, 6.66, 2.88], "Hf36": [2.22, 3.7, 2.67], "Hf37": [4.7, 4.82, 6.54], "Hf38": [2.64, 7.09, 8.12], "Hf39": [10.08, 8.06, 7.63], "Hf40": [1.28, 2.51, 10.55], "Hf41": [0.48, 6.81, 10.73], "O43": [1.8, 0.31, 9.6], "O46": [3.81, 5.54, 8.08], "O47": [8.91, 2.26, 2.64], "O48": [4.54, 7.64, 0.64], "O49": [1.09, 2.96, 8.46], "O50": [11.29, 6.55, 8.47], "O51": [6.65, 9.21, 9.61], "O53": [7.24, 1.53, 7.46], "O55": [9.81, 6.22, 0.87], "O56": [0.76, 1.31, 6.28], "O57": [5.05, 4.92, 10.82], "O58": [1.16, 8.49, 8.65], "O60": [0.33, 8.95, 6.29], "O61": [5.26, 3.01, 7.09], "O62": [5.47, 2.06, 0.53], "O63": [3.08, 10.73, 4.75], "O64": [8.01, 2.98, 5.01], "O65": [6.86, 4.92, 6.77], "O66": [4.25, 0.56, 2.7], "O67": [4.56, 5.72, 4.7], "O70": [0.79, 4.54, -0.53], "O71": [8.42, 10.15, 3.76], "O72": [2.85, 8.92, 6.61], "O74": [4.0, 8.4, 8.98], "O75": [5.48, 9.95, 7.26], "O76": [9.81, 9.62, 1.29], "O78": [4.99, 1.01, 5.42], "O79": [3.53, 5.22, 1.91], "O80": [7.08, 6.77, 0.13], "O81": [4.38, 10.65, 10.89], "O84": [9.87, 3.11, 10.01], "O85": [3.27, 2.7, 9.84], "O87": [5.23, 1.31, 9.02], "O90": [10.98, 1.33, 0.6], "O91": [6.56, 1.92, 3.18], "O92": [1.75, 6.59, 6.19], "O93": [8.63, 5.37, 9.69], "O94": [9.01, 0.74, 5.53], "O95": [8.56, 8.57, 6.41], "O98": [2.94, 1.06, 7.49], "O99": [10.57, 8.36, 3.98], "O100": [6.95, 7.17, 8.45], "O101": [4.08, 3.28, 3.5], "O102": [6.57, 4.63, 2.88], "O103": [9.45, 8.28, 9.64], "O104": [2.71, 3.84, 6.11], "O105": [8.42, 7.54, 2.57], "O106": [5.49, 7.32, 6.59], "O107": [9.93, 0.61, 8.31], "O109": [10.99, 3.73, 1.45], "O111": [4.87, 8.94, 4.5], "Ir112": [9.7, 4.48, 0.14]}}, {"charge": "+1", "unpaired_electrons": 1, "carriers": "on or beside the defect", "lowest_of_the_charges_tried_at_fermi_levels": "above 1.68 eV and below 2.31 eV", "formation_energy_in_r2scan_ev": 6.17, "correction_included_in_hse06_ev": 0.34, "bonds_of_the_added_Ir": "O at 1.94, O at 1.96, O at 1.97, O at 2.00, O at 2.01, O at 2.05 Å", "atoms_with_most_spin": [{"atom": "Ir112", "spin": 0.64}, {"atom": "O42", "spin": 0.12, "from_the_added_atom_angstrom": 2.0, "bonds": "Al at 1.80, Al at 1.85, Ir at 1.97 Å"}, {"atom": "O84", "spin": 0.12, "from_the_added_atom_angstrom": 2.0, "bonds": "Ir at 1.96, Hf at 2.10, Hf at 2.26, Hf at 2.85 Å"}], "other_minima": [{"uncorrected_energy_over_this_in_hse06_ev": 1.22, "unpaired_electrons": 3}], "unpaired_electrons_tried_in_either_method": [1, 3, 5], "starts": {"HSE06": 2, "r²SCAN": 20}, "largest_force_ev_per_angstrom": 0.024, "relaxed_positions_of_atoms_that_moved_over_0.15_angstrom": {"Al1": [8.09, 1.44, 4.09], "Al2": [1.64, 8.16, 5.34], "Al3": [6.15, 7.78, 1.29], "Al8": [5.52, 1.16, 7.15], "Al9": [3.84, 6.06, 11.4], "Al10": [4.85, 4.92, 3.12], "Al11": [7.72, 7.74, 9.85], "Al12": [8.93, 1.52, 7.11], "Al14": [5.62, 8.44, 8.17], "Al15": [3.46, 1.04, 9.22], "Al16": [7.32, 6.82, 6.76], "Al17": [1.96, 2.52, 7.01], "Al18": [4.37, 10.04, 5.86], "Al19": [3.68, 9.68, 3.37], "Al20": [8.38, 9.31, 2.25], "Al21": [6.9, 5.08, 10.48], "Al24": [7.45, 3.2, 2.28], "Al25": [10.63, 2.15, 2.27], "Al26": [9.44, 9.55, 5.13], "Al27": [4.97, 1.71, 3.83], "Hf29": [3.15, 8.94, -0.24], "Hf30": [6.62, 10.87, 10.64], "Hf33": [10.19, 4.68, 8.35], "Hf35": [10.36, 6.67, 2.86], "Hf36": [2.2, 3.72, 2.66], "Hf37": [4.69, 4.81, 6.53], "Hf38": [2.62, 7.07, 8.13], "Hf39": [10.08, 8.04, 7.62], "Hf40": [1.26, 2.6, 10.59], "Hf41": [0.44, 6.81, 10.74], "O43": [1.8, 0.27, 9.59], "O46": [3.8, 5.53, 8.07], "O47": [8.93, 2.29, 2.66], "O48": [4.53, 7.66, 0.64], "O49": [1.13, 3.01, 8.46], "O50": [11.28, 6.53, 8.48], "O51": [6.65, 9.18, 9.61], "O52": [6.89, 9.41, 1.27], "O53": [7.23, 1.52, 7.47], "O55": [9.82, 6.29, 0.89], "O56": [0.76, 1.31, 6.3], "O57": [5.04, 4.92, 10.82], "O58": [1.15, 8.47, 8.62], "O60": [0.32, 8.96, 6.28], "O61": [5.25, 3.01, 7.07], "O62": [5.47, 2.05, 0.52], "O63": [3.09, 10.74, 4.74], "O64": [7.98, 3.0, 4.99], "O65": [6.84, 4.91, 6.77], "O66": [4.27, 0.54, 2.7], "O67": [4.56, 5.71, 4.68], "O70": [0.81, 4.58, -0.47], "O71": [8.42, 10.16, 3.76], "O72": [2.85, 8.92, 6.6], "O74": [3.99, 8.39, 8.98], "O75": [5.48, 9.93, 7.25], "O76": [9.8, 9.68, 1.29], "O78": [5.01, 0.99, 5.41], "O79": [3.54, 5.22, 1.92], "O80": [7.07, 6.77, 0.14], "O81": [4.38, 10.64, 10.89], "O84": [9.94, 3.09, 9.93], "O85": [3.27, 2.7, 9.86], "O87": [5.21, 1.28, 9.01], "O90": [11.0, 1.37, 0.65], "O91": [6.57, 1.92, 3.16], "O92": [1.72, 6.59, 6.2], "O93": [8.6, 5.38, 9.67], "O94": [9.0, 0.75, 5.53], "O95": [8.57, 8.57, 6.4], "O98": [2.94, 1.07, 7.49], "O99": [10.58, 8.39, 3.97], "O100": [6.92, 7.15, 8.45], "O101": [4.1, 3.27, 3.5], "O102": [6.58, 4.64, 2.87], "O103": [9.43, 8.25, 9.61], "O104": [2.71, 3.85, 6.1], "O105": [8.42, 7.57, 2.59], "O106": [5.47, 7.31, 6.57], "O107": [9.93, 0.61, 8.31], "O109": [11.06, 3.78, 1.5], "O111": [4.87, 8.93, 4.49], "Ir112": [9.7, 4.5, 0.15]}}, {"charge": "0", "unpaired_electrons": 0, "carriers": "on or beside the defect", "lowest_of_the_charges_tried_at_fermi_levels": "above 2.31 eV and below 3.37 eV", "formation_energy_in_r2scan_ev": 7.69, "bonds_of_the_added_Ir": "O at 1.98, O at 2.01, O at 2.04, O at 2.06, O at 2.06, O at 2.11 Å", "unpaired_electrons_tried_in_either_method": [0, 2, 4], "starts": {"HSE06": 1, "r²SCAN": 16}, "largest_force_ev_per_angstrom": 0.049, "relaxed_positions_of_atoms_that_moved_over_0.15_angstrom": {"Al1": [8.08, 1.43, 4.13], "Al2": [1.55, 8.17, 5.31], "Al3": [6.18, 7.76, 1.28], "Al6": [1.17, 0.94, 4.71], "Al7": [5.01, 3.22, 10.17], "Al8": [5.54, 1.15, 7.16], "Al9": [3.85, 6.06, 11.4], "Al10": [4.87, 4.92, 3.12], "Al11": [7.73, 7.74, 9.85], "Al12": [8.93, 1.51, 7.15], "Al14": [5.63, 8.43, 8.18], "Al15": [3.48, 1.04, 9.23], "Al16": [7.35, 6.87, 6.75], "Al17": [1.93, 2.56, 7.09], "Al18": [4.38, 10.01, 5.86], "Al19": [3.68, 9.67, 3.38], "Al20": [8.36, 9.32, 2.27], "Al21": [7.0, 5.03, 10.53], "Al24": [7.49, 3.19, 2.25], "Al25": [10.65, 2.11, 2.41], "Al26": [9.43, 9.54, 5.16], "Al27": [4.99, 1.71, 3.84], "Hf29": [3.14, 8.94, -0.22], "Hf30": [6.62, 10.85, 10.64], "Hf32": [10.33, 11.09, 10.58], "Hf34": [0.99, 9.19, 2.24], "Hf35": [10.37, 6.71, 2.84], "Hf36": [2.22, 3.72, 2.65], "Hf37": [4.71, 4.8, 6.54], "Hf38": [2.63, 7.1, 8.12], "Hf39": [10.11, 8.04, 7.65], "Hf40": [1.35, 2.73, 10.61], "Hf41": [0.44, 6.84, 10.79], "O42": [7.96, 3.98, 0.73], "O43": [1.82, 0.26, 9.6], "O46": [3.83, 5.55, 8.07], "O47": [8.95, 2.28, 2.73], "O48": [4.57, 7.64, 0.61], "O50": [11.28, 6.5, 8.53], "O51": [6.65, 9.16, 9.61], "O53": [7.23, 1.52, 7.51], "O55": [9.87, 6.24, 0.87], "O56": [0.75, 1.35, 6.36], "O57": [5.08, 4.91, 10.87], "O59": [2.73, 2.35, 1.21], "O60": [0.3, 9.0, 6.33], "O61": [5.25, 3.0, 7.07], "O62": [5.49, 2.03, 0.52], "O63": [3.14, 10.76, 4.77], "O64": [7.96, 3.0, 5.03], "O65": [6.85, 4.92, 6.77], "O66": [4.28, 0.54, 2.72], "O67": [4.58, 5.71, 4.69], "O68": [1.21, 2.37, 3.74], "O69": [1.07, 7.14, 1.75], "O70": [1.09, 4.64, -0.23], "O71": [8.39, 10.15, 3.79], "O72": [2.84, 8.92, 6.59], "O74": [4.0, 8.39, 8.96], "O75": [5.48, 9.93, 7.26], "O76": [9.77, 9.71, 1.33], "O78": [5.06, 0.98, 5.42], "O79": [3.56, 5.23, 1.93], "O80": [7.12, 6.74, 0.14], "O81": [4.39, 10.64, 10.89], "O84": [10.1, 2.59, 10.24], "O85": [3.32, 2.73, 9.81], "O87": [5.23, 1.25, 9.01], "O89": [0.12, 0.13, 3.59], "O90": [11.15, 1.07, 1.06], "O91": [6.58, 1.92, 3.16], "O92": [1.68, 6.61, 6.2], "O93": [8.67, 5.29, 9.66], "O94": [8.94, 0.74, 5.58], "O95": [8.55, 8.55, 6.44], "O97": [2.98, 9.55, 1.71], "O98": [2.93, 1.11, 7.52], "O99": [10.55, 8.35, 4.08], "O100": [6.93, 7.13, 8.44], "O101": [4.12, 3.28, 3.52], "O102": [6.6, 4.63, 2.86], "O103": [9.43, 8.17, 9.59], "O104": [2.68, 3.88, 6.15], "O105": [8.43, 7.57, 2.59], "O106": [5.51, 7.34, 6.56], "O107": [9.95, 0.59, 8.32], "O109": [11.08, 3.69, 1.55], "O111": [4.87, 8.91, 4.49], "Ir112": [9.88, 4.41, 0.11]}}, {"charge": "−1", "unpaired_electrons": 1, "carriers": "on or beside the defect", "lowest_of_the_charges_tried_at_fermi_levels": "above 3.37 eV and below 3.41 eV", "formation_energy_in_r2scan_ev": 10.1, "correction_included_in_hse06_ev": -0.11, "bonds_of_the_added_Ir": "O at 1.94, O at 2.01, O at 2.02, O at 2.07, O at 2.26 Å", "atoms_with_most_spin": [{"atom": "Ir112", "spin": 0.71}], "other_minima": [{"uncorrected_energy_over_this_in_hse06_ev": 0.17, "unpaired_electrons": 1}], "unpaired_electrons_tried_in_either_method": [1, 3], "starts": {"HSE06": 2, "r²SCAN": 17}, "largest_force_ev_per_angstrom": 0.05, "relaxed_positions_of_atoms_that_moved_over_0.15_angstrom": {"Al1": [8.1, 1.4, 4.09], "Al2": [1.5, 8.16, 5.29], "Al5": [3.97, 1.06, 1.16], "Al6": [1.18, 1.05, 4.66], "Al8": [5.52, 1.12, 7.14], "Al10": [4.92, 4.82, 3.24], "Al11": [7.69, 7.66, 9.84], "Al12": [8.9, 1.52, 7.1], "Al14": [5.63, 8.41, 8.16], "Al15": [3.46, 0.97, 9.2], "Al16": [7.31, 6.8, 6.76], "Al17": [1.91, 2.59, 7.09], "Al18": [4.34, 10.01, 5.85], "Al19": [3.64, 9.65, 3.38], "Al21": [6.86, 5.0, 10.55], "Al24": [7.45, 3.17, 2.26], "Al25": [10.65, 2.2, 2.38], "Al26": [9.39, 9.51, 5.14], "Al27": [4.97, 1.65, 3.82], "Hf29": [3.12, 8.89, -0.22], "Hf32": [10.31, 11.19, 10.53], "Hf34": [0.93, 9.27, 2.22], "Hf36": [2.28, 3.81, 2.44], "Hf37": [4.67, 4.78, 6.58], "Hf38": [2.62, 7.12, 8.12], "Hf39": [10.08, 7.99, 7.6], "O42": [7.75, 3.89, 0.71], "O43": [1.85, 0.16, 9.52], "O44": [5.96, 7.06, 2.9], "O46": [3.77, 5.54, 8.08], "O47": [8.94, 2.3, 2.7], "O48": [4.42, 7.51, 0.64], "O51": [6.65, 9.12, 9.58], "O53": [7.21, 1.51, 7.48], "O56": [0.74, 1.39, 6.33], "O58": [1.09, 8.43, 8.58], "O60": [0.25, 8.98, 6.31], "O61": [5.23, 2.96, 7.05], "O62": [5.42, 1.93, 0.52], "O63": [3.12, 10.79, 4.75], "O64": [8.04, 2.96, 5.04], "O65": [6.83, 4.88, 6.76], "O66": [4.34, 0.43, 2.72], "O67": [4.63, 5.67, 4.75], "O69": [1.06, 7.23, 1.69], "O70": [2.2, 4.6, 0.39], "O71": [8.39, 10.11, 3.74], "O72": [2.79, 8.92, 6.58], "O74": [4.0, 8.37, 8.94], "O75": [5.45, 9.9, 7.24], "O76": [9.72, 9.67, 1.28], "O77": [7.97, 0.88, 10.53], "O78": [5.04, 0.94, 5.4], "O79": [3.68, 5.34, 2.16], "O80": [7.04, 6.7, 0.15], "O81": [4.4, 10.54, 10.85], "O84": [10.14, 2.66, 10.2], "O85": [3.32, 2.65, 9.79], "O87": [5.21, 1.17, 8.98], "O89": [0.1, 0.19, 3.6], "O90": [11.05, 1.07, 1.06], "O91": [6.58, 1.9, 3.18], "O92": [1.59, 6.6, 6.21], "O93": [8.52, 5.31, 9.65], "O94": [8.89, 0.69, 5.57], "O95": [8.52, 8.53, 6.43], "O98": [2.9, 1.12, 7.48], "O99": [10.53, 8.32, 4.09], "O100": [6.87, 7.07, 8.44], "O101": [4.13, 3.21, 3.48], "O103": [9.36, 8.18, 9.53], "O104": [2.68, 3.88, 6.13], "O105": [8.5, 7.53, 2.53], "O106": [5.51, 7.33, 6.55], "O107": [9.94, 0.65, 8.28], "O108": [0.95, 9.03, 11.0], "O109": [11.06, 3.73, 1.43], "O111": [4.8, 8.87, 4.51], "Ir112": [9.82, 4.44, 0.02]}}, {"charge": "−2", "unpaired_electrons": 0, "carriers": "on or beside the defect", "lowest_of_the_charges_tried_at_fermi_levels": "above 3.41 eV", "formation_energy_in_r2scan_ev": 12.68, "correction_included_in_hse06_ev": 0.02, "bonds_of_the_added_Ir": "O at 2.00, O at 2.02, O at 2.05, O at 2.11, O at 2.38 Å", "unpaired_electrons_tried_in_either_method": [0, 2, 4], "starts": {"HSE06": 1, "r²SCAN": 16}, "largest_force_ev_per_angstrom": 0.03, "relaxed_positions_of_atoms_that_moved_over_0.15_angstrom": {"Al1": [8.12, 1.39, 4.09], "Al2": [1.52, 8.16, 5.25], "Al5": [3.95, 1.03, 1.13], "Al6": [1.18, 1.05, 4.62], "Al8": [5.53, 1.12, 7.13], "Al11": [7.72, 7.56, 9.83], "Al12": [8.91, 1.55, 7.06], "Al14": [5.63, 8.41, 8.16], "Al15": [3.46, 0.96, 9.19], "Al16": [7.32, 6.82, 6.75], "Al17": [1.92, 2.59, 7.06], "Al18": [4.34, 10.01, 5.83], "Al19": [3.64, 9.65, 3.35], "Al20": [8.31, 9.25, 2.23], "Al21": [6.88, 4.98, 10.59], "Al23": [1.41, 4.95, 5.47], "Al24": [7.46, 3.2, 2.31], "Al25": [10.65, 2.19, 2.32], "Al26": [9.41, 9.5, 5.12], "Al27": [4.97, 1.65, 3.81], "Hf29": [3.08, 8.87, -0.26], "Hf32": [10.34, 11.16, 10.48], "Hf34": [0.91, 9.24, 2.19], "Hf36": [2.27, 3.81, 2.39], "Hf37": [4.69, 4.79, 6.58], "Hf38": [2.61, 7.1, 8.1], "Hf39": [10.09, 8.03, 7.61], "Hf41": [0.38, 6.88, 10.74], "O42": [7.71, 3.96, 0.8], "O43": [1.83, 0.16, 9.5], "O46": [3.77, 5.53, 8.09], "O47": [8.95, 2.29, 2.7], "O48": [4.41, 7.52, 0.63], "O50": [11.28, 6.5, 8.53], "O51": [6.68, 9.07, 9.59], "O53": [7.22, 1.52, 7.46], "O56": [0.75, 1.4, 6.29], "O59": [2.65, 2.15, 1.2], "O60": [0.27, 8.97, 6.28], "O61": [5.24, 2.97, 7.07], "O62": [5.41, 1.89, 0.5], "O63": [3.13, 10.8, 4.71], "O64": [8.1, 2.94, 5.05], "O65": [6.84, 4.88, 6.76], "O66": [4.34, 0.43, 2.69], "O67": [4.61, 5.68, 4.76], "O69": [1.08, 7.18, 1.69], "O70": [2.23, 4.62, 0.4], "O71": [8.38, 10.11, 3.75], "O72": [2.81, 8.94, 6.53], "O74": [3.99, 8.37, 8.92], "O75": [5.47, 9.88, 7.21], "O76": [9.71, 9.63, 1.31], "O77": [7.99, 0.83, 10.49], "O78": [5.03, 0.95, 5.4], "O79": [3.69, 5.34, 2.16], "O80": [7.01, 6.7, 0.15], "O81": [4.38, 10.52, 10.82], "O84": [10.17, 2.62, 10.16], "O85": [3.34, 2.65, 9.76], "O87": [5.22, 1.13, 8.96], "O88": [10.7, 4.61, 6.07], "O89": [0.11, 0.16, 3.57], "O90": [11.03, 1.03, 1.04], "O91": [6.59, 1.91, 3.21], "O92": [1.67, 6.59, 6.15], "O93": [8.48, 5.39, 9.63], "O94": [8.92, 0.68, 5.55], "O95": [8.53, 8.55, 6.42], "O98": [2.9, 1.11, 7.47], "O99": [10.54, 8.32, 4.05], "O100": [6.86, 7.07, 8.41], "O101": [4.12, 3.2, 3.46], "O103": [9.39, 8.13, 9.54], "O104": [2.7, 3.88, 6.1], "O105": [8.46, 7.54, 2.58], "O106": [5.48, 7.31, 6.54], "O107": [9.94, 0.63, 8.23], "O108": [0.92, 8.96, 10.97], "O109": [11.07, 3.71, 1.36], "O111": [4.81, 8.88, 4.48], "Ir112": [9.86, 4.46, -0.08]}}]}